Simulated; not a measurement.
{"formula": "C12H12Cl2N2O4S", "space_group": "P-1", "property": "Bader charges", "method": {"name": "r²SCAN+rVV10, with Bader's analysis of the density", "program": "our DFT code", "known_error": "In our tests on over 100 crystals, our DFT code's and VASP's mean charges of an element differed by 0.01 e in the median, and by about 0.3 e at most, in perchlorates, where our DFT code's match a calculation with all the electrons."}, "notes": ["Sites are numbered by element in the order of the structure's list, and are given only where an element's atoms differ by 0.05 e or more.", "A Bader charge is not an oxidation state: in a salt it's usually smaller, and in an alloy it also counts how the atoms share the space.", "Our own script averages the atoms' charges, and gives any maximum of the density on a bond between two like atoms of a non-metal or metalloid to those atoms.", "The remaining notes are on the crystal's structure and ground state.", "In a crystal of molecules, the gap in r²SCAN+rVV10 was typically 35 to 45% narrower than by G₀W₀ in our tests."], "structure": {"cell": {"a": 6.501, "b": 7.792, "c": 13.286, "alpha": 82.43, "beta": 81.41, "gamma": 88.58}, "sites": [["C", "2i", 0.0262, 0.3258, 0.2867], ["C", "2i", 0.0475, 0.2975, 0.3897], ["C", "2i", 0.0881, 0.1296, 0.6031], ["C", "2i", 0.1018, 0.1153, 0.7069], ["C", "2i", 0.1865, 0.2822, 0.2123], ["C", "2i", 0.2305, 0.2247, 0.42], ["C", "2i", 0.251, 0.2002, 0.53], ["C", "2i", 0.2768, 0.1749, 0.7395], ["C", "2i", 0.3671, 0.2076, 0.242], ["C", "2i", 0.3891, 0.1793, 0.3452], ["C", "2i", 0.4291, 0.2561, 0.563], ["C", "2i", 0.4401, 0.2456, 0.6672], ["H", "2i", 0.0265, 0.9348, 0.2356], ["H", "2i", 0.0518, 0.9131, 0.4212], ["H", "2i", 0.0764, 0.6632, 0.5538], ["H", "2i", 0.0396, 0.252, 0.0882], ["H", "2i", 0.1374, 0.4529, 0.0869], ["H", "2i", 0.1412, 0.2374, 0.8785], ["H", "2i", 0.2545, 0.0389, 0.8842], ["H", "2i", 0.3016, 0.2873, 0.0593], ["H", "2i", 0.4043, 0.2196, 0.871], ["H", "2i", 0.4453, 0.6837, 0.4923], ["H", "2i", 0.4922, 0.1758, 0.1836], ["H", "2i", 0.4686, 0.8786, 0.6323], ["O", "2i", 0.0871, 0.6687, 0.0834], ["O", "2i", 0.2108, 0.8396, 0.9225], ["O", "2i", 0.2441, 0.9504, 0.0817], ["O", "2i", 0.4576, 0.7062, 0.0308], ["N", "2i", 0.1652, 0.3192, 0.1046], ["N", "2i", 0.2744, 0.1697, 0.8486], ["S", "2i", 0.2535, 0.7946, 0.0308], ["Cl", "2i", 0.2021, 0.586, 0.7483], ["Cl", "2i", 0.3494, 0.6666, 0.2933]], "relaxed_in": "r²SCAN+rVV10", "starting_structure": "a measured one from the Crystallography Open Database"}, "values": {"mean_charges_e": {"C": 0.07, "H": 0.31, "O": -1.42, "N": -1.22, "S": 4.05, "Cl": -0.21}, "charges_of_unlike_sites_e": {"C1": 0.07, "C2": 0.02, "C3": -0.02, "C4": -0.01, "C5": 0.33, "C6": 0.0, "C7": -0.01, "C8": 0.33, "C9": 0.01, "C10": -0.02, "C11": 0.01, "C12": 0.08, "H1": 0.13, "H2": 0.06, "H3": 0.07, "H4": 0.53, "H5": 0.53, "H6": 0.53, "H7": 0.55, "H8": 0.53, "H9": 0.52, "H10": 0.07, "H11": 0.14, "H12": 0.07}, "mean_basin_volumes_Å3": {"C": 10.3, "H": 4.2, "O": 16.7, "N": 13.0, "S": 3.6, "Cl": 27.7}}, "ground_state": {"method": "r²SCAN+rVV10", "program": "our DFT code", "energy_above_hull_meV_per_atom": 223, "magnetic_order": "none"}, "run_times": {"this_property": ["Our DFT code, r²SCAN+rVV10 single point with Bader charges (66 atoms, 72 k-points): 26 s on 16 vCPUs (AMD EPYC)."]}}